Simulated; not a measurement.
{"formula": "Ca3In2As4", "space_group": "Pnnm", "property": "point defect", "of": {"defect": "Sn on In's site"}, "method": {"name": "r²SCAN+rVV10 supercell at one k-point, searched from several starting structures in PBEsol, corrected for its size, and set against HSE06's band edges", "program": "VASP 6.6.1, with our DFT code for the band edges and the permittivity, and pydefect 0.10.1 for the correction"}, "notes": ["Charges from +1 to −1 were calculated, in a supercell of 72 atoms whose images lie 10.9 Å apart. There, at one mean-value k-point, away from Γ, VASP relaxed eleven defect structures with PBEsol, and then, with r²SCAN+rVV10, the best at each charge that the defect held. A relaxation stops, often at its first step in the second functional, once it is predicted to gain under 4 meV more in the first or 8 meV in the second, and that gain is counted. One that runs out of steps may have up to 50 meV left. The size correction (after Kumagai and Oba) uses a static permittivity of 16 to 24 by axis.", "Only the nearest neighbours are listed, so longer bonds may be left out."], "caution": "The crystal's structure or ground state is in some doubt; see the notes after the results.", "values": {"host_band_gap_eV": 0.88, "stable_charges": [1, 0], "transition_levels": [{"charges": "+1/0", "above_valence_band_eV": 0.85, "below_conduction_band_eV": 0.02}], "formation_energy_with_fermi_level_at_valence_band_top_eV": {"+1": -0.06, "0": 0.8, "-1": 1.74}, "formation_energy_with_fermi_level_in_mid_gap_eV": 0.38, "growth_for_these_energies": {"favours_the_defect": "most", "chemical_potentials_from_elements_at_0_K_eV": {"Sn": 0.0, "In": -0.46}, "in_equilibrium_with": ["solid Ca₅Sn₂As₆ from the Materials Project", "solid CaSn₂As₂ (structure by analogy)"]}, "unpaired_electrons": {"+1": 0, "0": 1}}, "structure": {"cell": {"a": 6.606, "b": 16.095, "c": 4.314}, "sites": [["Ca", "2a", 0, 0, 0], ["Ca", "4g", 0.2779, 0.1954, 0], ["In", "4g", 0.14, 0.4117, 0], ["As", "4g", 0.2289, 0.827, 0], ["As", "4g", 0.2576, 0.5708, 0]], "relaxed_in": "r²SCAN+rVV10", "starting_structure": "a calculated one from the Materials Project"}, "ground_state": {"method": "r²SCAN+rVV10", "program": "our DFT code", "energy_above_hull_meV_per_atom": 0, "magnetic_order": "none"}, "notes_on_the_results": {"notes": ["Aligned by the mean electrostatic potential, HSE06's valence-band top lies 0.13 eV below r²SCAN+rVV10's, and its conduction-band bottom 0.10 eV above r²SCAN+rVV10's, whose gap is 0.65 eV with the supercell's settings. Unless it is said below, a deep level stays put while those edges move, so its depth changes by that edge's shift.", "No negative state was found to be stable in the gap (though the crossing (0/−1) lies only 0.06 eV inside the conduction band).", "At a charge of +1, it has 4 As at 2.59 to 2.66 Å, where In had 4 As at 2.64 to 2.69 Å. At a charge of 0, with one unpaired electron and 67% of the atoms' spin on one Sn and three As, it has 4 As at 2.67 to 2.78 Å, where In had 4 As at 2.64 to 2.69 Å.", "With the Fermi level less than 0.06 eV above the valence-band top its energy is below zero, so it would form until it had pushed the Fermi level back.", "The remaining notes are on the crystal's structure and ground state.", "Learned potentials relaxed some other structures of this formula and put them higher, and DFT didn't calculate them, so one may still be lower.", "At its size, the gap in r²SCAN+rVV10 is typically 20 to 40% too narrow, by our tests, and can be under half the real one."], "on_the_method": {"known_error": "Twenty donors' levels were 0.15 eV from measured ones on average, but the seven deeper than 0.1 eV were 0.4 off and the worst 1.4; formation energies were 0.5 eV off for Schottky and Frenkel pairs, nearly all in halides, and a like calculation of neutral oxygen vacancies was 0.8 eV off."}}, "run_times": {"this_property": ["Our DFT code, r²SCAN single point, 2 runs (18 atoms): 15 s (24 k-points) and 22 s (84 k-points) on 4 vCPUs (AMD EPYC).", "Our DFT code, r²SCAN single point with band energies (18 atoms, 48 k-points, bands at 90 k-points): 24 s on 16 vCPUs (AMD EPYC).", "Our DFT code, r²SCAN single point with band energies (18 atoms, 48 k-points, bands at 4 k-points): 20 s on 4 vCPUs (AMD EPYC).", "Our DFT code, HSE06 single point with band energies (18 atoms, 32 k-points, bands at 1 k-point): 1.9 min on 32 vCPUs (Intel Xeon).", "Our DFT code, r²SCAN single point with band energies (18 atoms, 64 k-points, bands at 4 k-points): 21 s on 4 vCPUs (AMD EPYC).", "Our DFT code, r²SCAN DFPT Γ-point phonons, permittivity and Born charges with their ground state (18 atoms, 84 k-points, further k-points of its own for the field's response): 8.8 min on 16 vCPUs (Intel Xeon).", "pydefect, finite-size charge corrections, 10 runs: 2 to 3 s each on 4 vCPUs (AMD EPYC), summing to 25 s.", "Its runs, timed or not, include those on the perfect crystal, and any on an element, but not those behind its hull of competing phases."]}}